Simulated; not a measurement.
{"step": "CH3CH* → CH3* + CH*", "face": "θ-CuAl₂(001)", "about": "Part of a network of reactions for the thermal atomic layer deposition of CuAl2 on itself. The slab was cut from the crystal at rev-vdW-DF2's lattice (a = 6.044, c = 4.870 Å), and is 7.1 Å thick, with its lowest 55% of atoms held and Al outermost. In rev-vdW-DF2 it had the lowest surface energy of 29 endings of 9 low-index faces that aren't polar, each in its smallest cell, at chemical potentials midway between those of the film's equilibria with its two neighbouring solids. In rev-vdW-DF2's tests of this slab with Cl, CO and an adatom, a finer k-mesh than the energies' moved an energy of adsorption by up to 0.07 eV (5.8%), a wider cell (where the site was the same) by 0.02 eV (1.8%), and more held layers by 0.10 eV (8.0%), where the percentages are of those energies' mean size. The film is taken to be this form of the crystal, though it may grow in another, or be amorphous.", "method": "Plane-wave PAW DFT in our DFT code. rev-vdW-DF2 made the structures and vibrations, from starts that learned potentials proposed, and r²SCAN+rVV10, optB88-vdW and RPBE are single points on those structures. optB88-vdW is close kin to rev-vdW-DF2, so their agreement shows little, and RPBE has no dispersion, so it binds large fragments too weakly. A star marks what is adsorbed. Each fragment is alone in its cell on a clean face, where a film that grows is crowded and rough. Energies are electronic, with no zero-point energy unless they say so. The slab is Al64Cu24, with its lowest 48 atoms held, in a cell of 1.46 nm² by 25 Å, with a dipole correction. Its k-mesh is 3×3 for structures and 3×3 for energies, which are extrapolated from a Gaussian smearing of 0.2 eV. Each energy had a search for lower electronic states. rev-vdW-DF2's also tested for a magnet, and the other methods have spin only where it found one. Wavenumbers are with the slab held still, so by the reduced mass the stretch of a bond to one of its atoms is too low, by up to about half where that atom is much the lighter. Reactants and products are each at their lowest found, and apart, from runs that aren't among those timed here. Atoms count as bonded within 1.22 times the sum of their covalent radii plus 0.1 Å, and hollows of different stacking aren't told apart.", "search": "The learned potential PET-MAD began 18 scans and 40 guesses with the bonds half made, and refined the lowest, which it also tried at 24 other places. Another learned potential climbed from 32 copies of the lowest tops. DFT tried 2 of the lowest paths, and a lower one may exist. Moves between sites and conformers are taken to be faster than the step. One calculator jumped between all these structures, which is the likely cause of any warning on its trajectory's energy.", "known_errors": ["Against 15 barriers of small molecules on Ru, Rh, Ir and NiAl, derived from measurements (three are those of functionals that match molecular beams, one of them RPBE), the mean absolute error was 0.41 eV (46% of the mean size) in rev-vdW-DF2, 0.50 (55%) in r²SCAN+rVV10, 0.35 (39%) in optB88-vdW and 0.16 (18%) in RPBE. On average rev-vdW-DF2 put the 7 from the gas 0.56 eV (77%) too low, the 5 splittings on the surface 0.29 eV (31%) too low and the 3 recombinations 0.28 eV (22%) too high. In rev-vdW-DF2, 29 differences between them of over 0.2 eV (0.87 on average) were 58% off, and 86% had the right sign. So rev-vdW-DF2 missed our pass mark (0.2 eV and 25%, with differences under 50% off and 85% right in sign). RPBE met it. Trends between faces are barely tested. No measured case had a halogen, a precursor or a large ligand, or was on Mo or a silicide.", "A random 162 steps were searched again on PET-MAD alone, about three times as hard and from another seed. In rev-vdW-DF2 its top was over 0.1 eV lower (about 14% of a typical barrier) in 24, and that much higher in 11. Only 10 of the lower ones were converged saddles that lead to the products, and those were at most 0.5 eV lower.", "As a test of the program alone, VASP made r²SCAN+rVV10 single points on the same structures for 1099 steps of smaller fragments without spin. Its barriers differed from our DFT code's by a mean 0.004 eV (0.6% of their mean size), and by at most 0.03."], "outcome": "The top is a saddle that was converged on DFT's forces, with a negative curvature along its mode. DFT relaxations from its two sides gave the structures before and after it. Those could stop at 0.05 eV/Å, so either may be a shelf and no true minimum.", "top_above_the_reactants_eV": {"rev-vdW-DF2": 1.62, "r²SCAN+rVV10": 1.71, "optB88-vdW": 1.61, "RPBE": 1.66, "range": "0.10 eV, 6% of their mean size (0.10 eV without RPBE)"}, "reaction_energy_eV": {"rev-vdW-DF2": -0.1, "r²SCAN+rVV10": -0.02, "optB88-vdW": -0.21, "RPBE": -0.19, "range": "0.19 eV, 146% of their mean size (0.19 eV without RPBE)", "signs": "too near zero to tell"}, "rates": {"about": "By transition-state theory, at kT/h over the highest in free energy of the top and the two sides, with no tunnelling, diffusion or count of equivalent paths. Where two fragments meet, a constant is per site, and is to be multiplied by both coverages. The adsorbate's atoms vibrate harmonically on a rigid slab, with imaginary modes and those under 50 cm⁻¹ raised to that, which understates the entropy of what is loosely bound.", "°C": [200, 300, 400], "forward": {"rev-vdW-DF2_zero_point_change_to_the_top_eV": -0.11, "rev-vdW-DF2_prefactor_over_the_top_at_300_°C_per_s": "9.4e+12", "log10_rate_constant_per_s": {"rev-vdW-DF2": [-3.3, -0.4, 1.7], "r²SCAN+rVV10": [-4.2, -1.1, 1.1], "optB88-vdW": [-3.1, -0.2, 1.8], "RPBE": [-3.7, -0.7, 1.4], "range": [1.1, 0.9, 0.7], "range_without_RPBE": [1.1, 0.9, 0.7]}}, "backward": {"rev-vdW-DF2_zero_point_change_to_the_top_eV": -0.01, "rev-vdW-DF2_prefactor_over_the_top_at_300_°C_per_s": "2.0e+12", "log10_rate_constant_per_s": {"rev-vdW-DF2": [-6.0, -2.8, -0.5], "r²SCAN+rVV10": [-6.0, -2.8, -0.5], "optB88-vdW": [-7.0, -3.6, -1.2], "RPBE": [-7.4, -3.9, -1.5], "range": [1.4, 1.1, 1.0], "range_without_RPBE": [1.0, 0.8, 0.7]}}}, "in_rev-vdW-DF2": {"apart": {"CH3CH*": "C to 2 Al", "CH3*": "C to 1 Al", "CH*": "C to 3 Al"}, "along_the_path": {"before": {"eV_against_the_top_on_the_structures_mesh": -1.08, "parting_C1–C3_Å": 1.55, "bonded": "C to 3 Al"}, "top": {"eV_against_the_top_on_the_structures_mesh": 0.0, "parting_C1–C3_Å": 2.16, "bonded": "C to 3 Al; C to 1 Al"}, "after": {"eV_against_the_top_on_the_structures_mesh": -1.35, "parting_C1–C3_Å": 3.17, "bonded": "C to 3 Al; C to 1 Al"}}, "at_the_top": {"bonds_to_the_slab_Å": {"C1–Al(s)": [2.03, 2.03, 2.06], "C3–Al(s)": [2.17]}, "own_bonds_Å": {"C1–H2": 1.1, "C3–H4": 1.09, "C3–H5": 1.09, "C3–H6": 1.11}, "bader_charge_e": -1.94, "bader_charges_e": {"C1": -1.66, "H2": 0.05, "C3": -0.42, "H4": 0.04, "H5": 0.03, "H6": 0.01}, "work_function_eV": {"clean": 4.06, "with_it": 3.88}, "largest_move_of_a_slab_atom_Å": 0.46, "wavenumbers_cm-1": "523i 97 135 237 308 444 469 641 665 727 902 1110 1354 1395 2835 2985 3031 3102", "structure_Å": "C1 0.00 0.00 1.24; H2 0.34 0.44 2.19; C3 -1.75 -0.56 2.37; H4 -1.13 -1.18 3.02; H5 -1.97 0.42 2.81; H6 -2.70 -1.10 2.18; Al(s) -1.68 -0.58 0.20; Al(s) 0.23 1.49 -0.12; Al(s) 1.13 -1.37 0.27"}}, "run_times": ["a search for a fragment's poses with the learned potential PET-MAD (94 atoms): 129 s on 16 vCPUs (AMD EPYC).", "a search for a step's saddles with the learned potential PET-MAD (94 atoms): 1,162 s on 16 vCPUs (AMD EPYC).", "rev-vdW-DF2 search for a saddle and its ends in our DFT code, with the learned potential PET-MAD choosing the steps (94 atoms): 1,325 s on 16 vCPUs (AMD EPYC).", "rev-vdW-DF2 relaxation of a slab in our DFT code (88 atoms): 45 s on 16 vCPUs (AMD EPYC).", "rev-vdW-DF2 single point on a slab in our DFT code, with a search for lower electronic states, 3 runs (88 to 94 atoms): 29 to 403 s each on 16 vCPUs (AMD EPYC).", "r²SCAN+rVV10 single point on a slab in our DFT code, with a search for lower electronic states, 2 runs (88 to 94 atoms): 112 to 209 s each on 16 vCPUs (AMD EPYC).", "optB88-vdW single point on a slab in our DFT code, with a search for lower electronic states, 2 runs (88 to 94 atoms): 32 to 82 s each on 16 vCPUs (AMD EPYC).", "RPBE single point on a slab in our DFT code, with a search for lower electronic states, 2 runs (88 to 94 atoms): 34 to 48 s each on 16 vCPUs (AMD EPYC).", "searches for saddles and their ends with a learned potential, and not DFT (94 atoms): 17 s on one shared H100.", "rev-vdW-DF2 force constants of an adsorbate by finite differences in our DFT code (94 atoms): 1,030 s on 16 vCPUs (AMD EPYC)."]}